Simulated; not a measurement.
{"formula": "Sr2PtGe2", "space_group": "C2/m", "property": "electric field gradients and quadrupole couplings", "method": {"name": "r²SCAN", "program": "dft", "known_error": "These runs use's own PAW data, which differ from the ground state's."}, "notes": ["The gradients are for atoms at rest. Vzz is the tensor's principal value of largest size. A coupling is the size of eQVzz/h, for the isotope's tabulated quadrupole moment Q (Stone, IAEA, INDC(NDS)-0833, 2021). A site's number counts its element's sites in the structure's order.", "Spin–orbit coupling is left out, which can move the gradients at and beside Pt. In our tests it moved some heavy elements' by next to nothing, and Bi's in Bi₂Se₃ by over half.", "We haven't compared a gradient at Pt with measurement, so the known error doesn't cover it."], "caution": "Some of these results are doubtful; see the notes after them.", "structure": {"cell": {"a": 11.617, "b": 4.389, "c": 11.212, "beta": 115.41}, "sites": [["Sr", "4i", 0.102, 0, 0.398], ["Sr", "4i", 0.2884, 0, 0.8514], ["Pt", "4i", 0.4415, 0, 0.1861], ["Ge", "4i", 0.0391, 0, 0.9133], ["Ge", "4i", 0.3943, 0, 0.3872]], "relaxed_in": "r²SCAN", "starting_structure": "a calculated one from the Alexandria database"}, "values": {"sites": {"Sr1": {"Vzz_1e21_V_per_m2": -1.74, "asymmetry": 0.95, "isotope": "87Sr", "quadrupole_coupling_size_MHz": 12.9, "highest_NQR_line_MHz": 1.98}, "Sr2": {"Vzz_1e21_V_per_m2": -4.1, "asymmetry": 0.02, "isotope": "87Sr", "quadrupole_coupling_size_MHz": 30.2, "highest_NQR_line_MHz": 5.04}, "Pt": {"Vzz_1e21_V_per_m2": 36.6, "asymmetry": 0.22, "Vzz_axis": "at 89° to its shortest bond (to Ge)"}, "Ge1": {"Vzz_1e21_V_per_m2": -5.64, "asymmetry": 0.6, "isotope": "73Ge", "quadrupole_coupling_size_MHz": 26.7, "highest_NQR_line_MHz": 4.32}, "Ge2": {"Vzz_1e21_V_per_m2": 7.57, "asymmetry": 0.72, "isotope": "73Ge", "quadrupole_coupling_size_MHz": 35.9, "highest_NQR_line_MHz": 5.72}}}, "ground_state": {"method": "r²SCAN", "program": "dft", "energy_above_hull_meV_per_atom": 52, "magnetic_order": "none"}, "notes_on_the_results": {"notes": ["By Löwdin's projections in the DFT code, Pt's d orbitals hold 9.04 electrons, and dxy + dx²−y² − (dxz + dyz)/2 − dz² is −0.16, with z along the axis of Vzz. These counts move charge from anions to cations, so they compare only between sites with like neighbours, and to about 0.03 electron. A positive imbalance makes Vzz more positive, but uneven p orbitals, which aren't counted, often outweigh it.", "The gradient at Pt is what is left of large parts that cancel.", "At Sr1, Sr2, Ge1 and Ge2, a coarser mesh of k-points may change the gradient by up to a quarter, or by 0.04 × 10²¹ V/m² where it is small.", "Where the asymmetry is near 1, Vzz's sign and axis say little."]}, "run_times": {"this_property": ["r²SCAN single point with electric field gradients (10 atoms, 1,680 k-points): 49 s on 16 vCPUs (Intel Xeon).", "r²SCAN single point with electric field gradients on a coarser k-mesh as a check (10 atoms, 864 k-points): 4.4 min on 4 vCPUs (Intel Xeon).", "r²SCAN single point (10 atoms, 400 k-points): 20 s on 16 vCPUs (AMD EPYC).", "Together these used 36 vCPU-minutes."]}}